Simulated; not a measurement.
{"formula": "Ba2FeO4", "space_group": "Pnma", "property": "orbital make-up of the electronic states", "method": {"name": "r²SCAN+U (U = 2.5 eV on Fe), with Löwdin's projections of the states", "program": "our DFT code", "known_error": "In our tests on eleven compounds of Cr to Ni, VASP's U, which acts on other orbitals than our DFT code's, gave the d states 1 to 9 points more of the valence edge, in one made the lowest empty state another band's, and moved the d states' centre up by up to 0.4 eV and the anion's p down by up to 0.6 in the five where those were compared, while another choice of orbitals often changes a share by 10 to 60% of itself."}, "notes": ["Our DFT code projects the states on free atoms' orbitals, made orthogonal by Löwdin's method, and our own script averages over energy, so counts and shares are approximate.", "A shell's centre is the mean energy of the middle 80% of its filled states, over all its element's atoms, and its marks are the means around their 10% and 90% points. Its count includes its share of the bonds, so a formally empty shell has one too.", "What a shell has below the lowest energy that is counted, as in the 2s bands of N, O and F, is left out, so its count can be short.", "Energies are from the valence-band top, and states are counted down to −12 eV, or −17 for Ba 5p. A shell may have gaps between its marks, so its centre is a mean and needn't be a level. Weight in a distant band can pull a mark far out, and the centre too.", "The U lowers the filled states of the shell that it acts on and raises the empty ones, so these figures depend on its size.", "The shares of the highest filled and the lowest empty state are means over any states that are degenerate with them. Those within 0.3 eV can differ, since a flatter band nearby can outweigh that state.", "The rest of the states lies in shells that aren't named, such as most elements' outer s, or in no orbital, as between the atoms. Most metals' empty p shells aren't projected on, so their neighbours' counts and shares take in part of that weight.", "The empty d shell of Ba is projected on for the shares, and not for the counts.", "The d shell of Ba is wide enough to take in part of the neighbours' states, so its weight in the filled states can be too high.", "These states are calculated without spin–orbit coupling, which would split Ba 5p.", "The remaining notes are on the crystal's structure and ground state.", "In our tests on oxides, the gap in r²SCAN with a U missed measured ones by 0.5 eV on average, and was about as often too wide as too narrow.", "r²SCAN+U can choose the wrong magnetic order, or give one to a crystal that really has none."], "caution": "The crystal's structure or ground state is in some doubt; see the notes after the results.", "values": {"filled_shells": {"Ba 5p": {"electrons_per_atom": 5.9, "centre_eV": -11.17, "lower_mark_eV": -11.6, "upper_mark_eV": -10.2}, "Fe 3d": {"electrons_per_atom": 5.8, "centre_eV": -4.78, "lower_mark_eV": -6.2, "upper_mark_eV": -1.2}, "O 2p": {"electrons_per_atom": 5.2, "centre_eV": -2.16, "lower_mark_eV": -4.3, "upper_mark_eV": -0.7}}, "shares_within_0.3_eV_of_the_valence_band_top_percent": {"O 2p": 74, "Fe 3d": 20, "Ba 5d": 2, "the rest": 4}, "shares_within_0.3_eV_of_the_conduction_band_bottom_percent": {"O 2p": 58, "Fe 3d": 33, "Ba 5d": 4, "the rest": 5}, "shares_of_the_highest_filled_state_percent": {"O 2p": 75, "Fe 3d": 20, "Ba 5d": 2, "the rest": 4}, "shares_of_the_lowest_empty_state_percent": {"O 2p": 55, "Fe 3d": 32, "Ba 5d": 8, "the rest": 5}}, "structure": {"cell": {"a": 7.663, "b": 5.988, "c": 10.262}, "sites": [["Ba", "4c", 0.0034, 0.25, 0.197], ["Ba", "4c", 0.151, 0.25, 0.5789], ["Fe", "4c", 0.2196, 0.25, 0.9182], ["O", "4c", 0.3302, 0.25, 0.0737], ["O", "4c", 0.4912, 0.25, 0.6124], ["O", "8d", 0.2103, 0.0131, 0.3582]], "relaxed_in": "r²SCAN+U (U = 2.5 eV on Fe)", "starting_structure": "a guess, made by putting other elements into another crystal's structure, and relaxing or resizing it with learned potentials"}, "ground_state": {"method": "r²SCAN+U", "program": "our DFT code", "energy_above_hull_meV_per_atom": 39, "magnetic_order": "antiferromagnetic"}, "notes_on_the_results": {"notes": ["The highest energy at which Ba 5p holds most of the states is −10.68 eV, and the next band begins 4.35 eV above that.", "The remaining notes are on the crystal's structure and ground state.", "The crystal lies 39 meV per atom above another structure of this formula, one from our own calculations in space group Cmce.", "In rougher runs, whose k-points may differ, another magnetic order lies only 2.6 meV per Fe above the one that is given, and has a gap in r²SCAN+U that is about 0.3 eV narrower.", "The electrons with a U may settle in several states, and this is the lowest that a search found in this cell."]}, "run_times": {"this_property": ["Our DFT code, r²SCAN+U single point with density of states, 2 runs (56 atoms, 36 k-points, 240-point k-mesh for the density of states, spin-polarised): 11 min each on 16 vCPUs (AMD EPYC).", "Of these, the runs added for the analysis of the shells (methods run: r²SCAN+U) used 3.0 vCPU-hours.", "Of these, the runs added for the analysis of the band edges (methods run: r²SCAN+U) used 3.0 vCPU-hours.", "A calculation may also rest on runs that weren't added for it."]}}